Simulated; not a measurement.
{"formula": "Y2NCl3", "space_group": "C2/m", "property": "band gap under pressure", "method": {"name": "r²SCAN, from cells of slightly less and more volume with the shape and atoms relaxed, at 0 K", "program": "dft", "known_error": "In our tests of r²SCAN on nine mostly stiff crystals without moments, the gap's dE/d ln V was on average 1.0 eV from the measured one and its dE/dP 7 meV per GPa, though a soft crystal's error per GPa can be many times that."}, "notes": ["The remaining notes are on the crystal's structure and ground state.", "The gap of a halide in r²SCAN is typically 25 to 35% too narrow, by our tests."], "caution": "Some of these results are doubtful; see the notes after them.", "values": {"gap_slope_with_pressure_meV_per_GPa": -56.8, "gap_slope_with_log_volume_eV": 1.1, "least_direct_gap_slope_with_log_volume_eV": 0.6, "hydrostatic_bulk_modulus_GPa": 19.3}, "structure": {"cell": {"a": 15.833, "b": 3.828, "c": 10.555, "beta": 120.33}, "sites": [["Y", "4i", 0.0872, 0, 0.454], ["Y", "4i", 0.3634, 0, 0.2075], ["N", "4i", 0.0761, 0, 0.6567], ["Cl", "4i", 0.1637, 0, 0.0131], ["Cl", "4i", 0.2743, 0, 0.3852], ["Cl", "4i", 0.4497, 0, 0.7532]], "relaxed_in": "r²SCAN", "starting_structure": "a measured one from the Crystallography Open Database"}, "ground_state": {"method": "r²SCAN", "program": "dft", "energy_above_hull_meV_per_atom": 0, "band_gap_eV": 2.37, "magnetic_order": "none"}, "notes_on_the_results": {"notes": ["With 2% less and more volume (steps of 0.02 in ln V), and the shape and atoms relaxed, the pressure changes by +0.45 and −0.32 GPa, which is a bulk modulus of 19.3 GPa. Each 1% of volume changes a by 0.71%, b by 0.07% and c by 0.59%, and the angles too.", "The r²SCAN gap changes by −20 meV when squeezed and by +24 meV when stretched, so dE/d ln V is 1.10 eV and dE/dP is −56.8 meV per GPa.", "The least direct gap changes by −14 meV when squeezed and by +10 meV when stretched, so its dE/d ln V is 0.60 eV and its dE/dP is −31.1 meV per GPa.", "A slope of under 1 eV in the volume is within the method's error, so even its sign is unsure.", "The remaining notes are on the crystal's structure and ground state.", "Its volume ends 5% larger than in the measured structure from which it began, which is beyond the usual error."]}, "run_times": {"this_property": ["r²SCAN relaxation in a fixed cell, 9 runs (12 atoms, 144 k-points): from 8 s (1 step) to 20 s (5 steps) on 16 vCPUs (AMD EPYC), summing to 2.2 min.", "r²SCAN single point with band energies (12 atoms, 36 k-points, bands at 60 k-points): 24 s on 4 vCPUs (AMD EPYC).", "r²SCAN single point with band energies, 2 runs (12 atoms, 36 k-points, bands at 60 k-points): 7 s each on 16 vCPUs (AMD EPYC).", "Together these used 41 vCPU-minutes."]}}